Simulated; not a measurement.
{"material": "amorphous SiO₂/largely crystalline HfO₂ with an oxide layer of 50% Ce and 50% Sr", "family": "dipole layers between amorphous silica and largely crystalline hafnia", "design": {"dopant": "Sr", "codopant": "Ce", "share": 50}, "added_cations_1e14_per_cm2": {"Ce": 3.63, "Sr": 3.63}, "method": "Learned potentials made this structure. NEP89 quenched the two films, and PET-MAD relaxed them, and then, with every mass set to 25 u, melted the middle of the stack at 5000 K, held it at 3200 K for 4.5 ps, cooled it to 1400 K in 9 ps and then to 100 K, and relaxed it. r²SCAN at 500 eV (PAW, Γ point, dipole correction) then relaxed it for up to 12 steps, towards 0.12 eV/Å. Atoms tagged 0 stayed where the potentials put them, and those tagged 2 moved as one body. The undoped stacks' and crystalline oxides' values were calculated beforehand in the DFT code, with the same PAW files. A threshold shift is the vacuum step of a blank, which is the same stack with a layer of HfO₂, less this stack's.", "check_against_measurements": "This method missed its check: for six elements, differences between mean shifts were 0.32 V off, where 0.25 was allowed and predicting no change gives 0.44. That supports a large change's direction, and not its size. The other quantities are unchecked. No measured shift was compared for Ce. Measured with Sr alone, in other stacks: the most negative of five caps of unknown dose (Kirsch et al., Applied Physics Letters, 2008), whose shifts were 0.25 to 0.6 V in size (Sivasubramani et al., VLSI Symposium 2007).", "limits": "There is no silicon channel, gate metal or fixed charge, and the layer was put at the interface by hand. The potentials have no explicit long-range electrostatics. PET-MAD's energies favour large dipoles more than r²SCAN's do, so it probably exaggerates differences between layers. The slab's free faces can set its gap. The melt's height is fixed by an assumed volume for each oxide, which the added thickness mostly repeats.", "note": "This is one small glass. Its step scatters from glass to glass by 0.6 to 1.2 V, depending on the layer, so only the mean of many is a prediction. A state's shares are as the DFT code divides it among the atoms, and another division would give other shares.", "zero_of_the_shifts": "The blank only adds HfO₂ to HfO₂, which should shift nothing, yet its vacuum step lies 0.26 ± 0.05 V from that of the stack with no layer, for an unknown cause. So the zero of these shifts is unsure by about that much, and those from the blank were mostly more negative than the measured ones.", "threshold_shift_of_all_cells_V": {"mean": -0.709, "standard_error": 0.071, "cells": 123, "mean_from_the_stack_with_no_layer": -0.44}, "r2SCAN": {"vacuum_step_hafnia_less_silica_eV": 0.233, "slab_gap_eV": 1.292, "highest_filled_state_shares": {"O": 0.95, "Si": 0.0, "Hf": 0.04, "Ce": 0.01, "Sr": 0.0}, "lowest_empty_state_shares": {"O": 0.04, "Si": 0.0, "Hf": 0.0, "Ce": 0.96, "Sr": 0.0}, "threshold_shift_V": -1.825, "largest_force_left_eV_per_angstrom": 0.147, "dopants": {"Ce": {"effective_coordination_number": 4.71, "oxygen_bond_angstrom": 2.218, "share_of_its_oxygens_on_Si": 0.32, "share_of_its_oxygens_on_Hf": 0.68}, "Sr": {"effective_coordination_number": 5.96, "oxygen_bond_angstrom": 2.562, "share_of_its_oxygens_on_Si": 0.48, "share_of_its_oxygens_on_Hf": 0.56}}, "Si_O_Si_bridges": 43, "oxygens_on_one_Si": 10, "O_O_bonds": 0}, "structure_from_the_learned_potentials": {"cell_angstrom": [10.5, 10.5, 29.0], "elements": "O O O Si O O Si O O Si Si Si O O Si Si O Si O Si O Si Si Si O O Si O Si O O O Si Si O O Si O O Si O O Si O O O O O O O O O O Si O Si Si O O Si O O O O O O O O Si O O O O O O O Hf Hf Hf Hf Hf Hf O Hf O Hf O O O O Hf O Hf O O O Hf O O Hf O O O O O O Hf Hf O O O O Hf Hf O O O O O O O O O O Hf O O O O O Hf Hf Hf Hf O Hf O Hf O O O O O Hf O O O O O O O Ce O O Ce O Sr O O Sr Ce Sr Ce Sr", "tags": "10010000100000111011110111110010001010000100001011110011000110000111010121122221211111121222112222112211111121212121211121222121221122221212122111111111111111111111", "positions_angstrom": [[8.887, 0.556, 13.545], [1.394, 6.51, 7.36], [8.62, 4.161, 5.103], [0.799, 5.665, 10.323], [8.257, 10.079, 8.642], [5.277, 7.773, 5.574], [3.845, 8.242, 6.142], [9.301, 0.424, 6.541], [5.003, 8.307, 10.13], [4.896, 7.31, 8.853], [1.675, 0.043, 8.728], [8.517, 4.153, 8.231], [9.757, 8.275, 7.274], [2.667, 0.768, 7.691], [7.682, 10.297, 10.087], [7.288, 2.415, 10.863], [6.044, 2.523, 11.869], [6.628, 7.547, 6.428], [4.393, 5.992, 9.705], [1.557, 10.131, 11.919], [4.152, 2.181, 9.921], [4.822, 6.725, 14.072], [4.367, 3.67, 6.145], [5.872, 9.234, 11.087], [7.399, 4.595, 14.711], [7.665, 5.741, 12.252], [8.624, 5.03, 11.192], [10.147, 5.485, 11.526], [2.022, 5.938, 5.978], [6.277, 7.185, 7.995], [4.308, 6.535, 12.492], [3.202, 4.806, 6.011], [3.911, 0.792, 6.681], [8.727, 9.536, 7.192], [6.616, 2.668, 9.385], [3.847, 7.892, 7.746], [7.656, 5.978, 13.919], [3.892, 2.138, 5.723], [4.679, 3.568, 7.735], [0.535, 7.675, 8.081], [0.061, 2.708, 6.272], [8.474, 3.407, 11.404], [7.195, 4.681, 5.773], [7.486, 8.92, 6.361], [1.434, 8.998, 8.324], [0.747, 5.16, 5.261], [4.77, 5.327, 14.904], [3.81, 9.864, 5.9], [0.224, 6.97, 9.504], [6.072, 0.099, 10.177], [5.656, 9.458, 12.63], [2.888, 9.491, 12.574], [7.202, 4.192, 7.311], [10.064, 4.243, 5.922], [5.06, 0.43, 17.491], [3.749, 5.706, 11.207], [5.148, 2.332, 8.663], [7.341, 6.294, 5.712], [0.371, 0.977, 8.527], [4.429, 2.603, 11.48], [1.857, 0.145, 10.337], [2.702, 7.331, 5.388], [9.688, 4.899, 7.374], [8.979, 2.593, 8.347], [5.714, 4.137, 5.295], [0.978, 4.255, 9.661], [7.921, 9.12, 17.498], [8.31, 5.056, 9.582], [9.943, 1.676, 7.396], [2.157, 6.141, 11.168], [5.21, 1.019, 7.677], [0.365, 9.096, 12.194], [9.802, 0.902, 23.897], [5.705, 2.141, 19.685], [3.723, 1.588, 12.454], [1.053, 3.295, 21.881], [2.805, 4.712, 22.363], [1.053, 2.049, 23.469], [8.058, 7.294, 23.472], [1.135, 5.716, 19.726], [6.305, 4.713, 22.362], [7.993, 9.122, 19.526], [6.016, 9.741, 20.118], [8.101, 5.745, 19.257], [2.726, 4.669, 20.306], [6.925, 0.427, 16.971], [4.033, 8.342, 17.85], [8.064, 8.543, 21.89], [1.506, 7.401, 16.017], [1.054, 5.822, 22.082], [9.805, 9.958, 22.375], [1.056, 8.544, 21.889], [7.606, 2.485, 19.897], [6.702, 7.324, 19.529], [9.808, 8.59, 23.852], [2.804, 8.592, 23.845], [8.054, 2.047, 23.467], [2.802, 3.345, 23.838], [1.974, 7.5, 19.575], [4.247, 0.651, 19.291], [9.803, 3.343, 23.843], [4.553, 0.574, 22.078], [9.829, 9.895, 20.258], [7.174, 2.312, 16.331], [4.73, 3.9, 17.348], [9.324, 7.477, 19.174], [4.518, 3.932, 19.484], [0.206, 0.499, 14.484], [4.556, 5.826, 22.074], [6.588, 10.119, 15.111], [6.302, 3.343, 23.833], [9.787, 5.079, 20.286], [2.802, 9.96, 22.371], [2.469, 9.056, 16.76], [2.809, 6.149, 23.891], [2.303, 4.399, 15.637], [8.056, 0.57, 22.083], [2.265, 10.398, 15.246], [1.111, 5.242, 17.872], [8.425, 5.955, 17.279], [2.804, 0.904, 23.894], [4.379, 5.947, 18.923], [1.052, 0.572, 22.084], [4.551, 3.3, 21.879], [6.304, 9.961, 22.371], [6.461, 4.559, 20.222], [6.306, 6.15, 23.89], [3.882, 7.814, 14.796], [8.06, 3.295, 21.881], [8.056, 5.823, 22.079], [5.716, 3.543, 15.651], [4.717, 7.755, 19.622], [4.552, 2.05, 23.463], [4.557, 7.296, 23.469], [9.805, 6.148, 23.895], [9.806, 4.71, 22.367], [0.588, 9.039, 17.7], [1.056, 7.295, 23.473], [7.913, 0.78, 18.867], [6.307, 8.592, 23.843], [3.038, 9.835, 20.351], [4.555, 8.548, 21.887], [6.302, 0.903, 23.891], [1.185, 9.327, 19.604], [8.919, 6.874, 14.39], [3.288, 2.352, 19.095], [2.389, 0.042, 18.175], [7.568, 8.948, 11.024], [3.928, 4.145, 11.57], [8.314, 1.114, 10.77], [0.2, 1.937, 15.707], [8.014, 9.26, 13.793], [4.596, 2.056, 15.025], [9.815, 9.3, 15.182], [9.648, 7.653, 16.82], [8.317, 3.708, 18.626], [1.519, 7.433, 13.482], [6.425, 7.09, 14.02], [1.087, 1.022, 12.683], [0.258, 2.326, 10.792], [4.24, 0.138, 13.982], [2.504, 2.16, 16.708], [3.067, 5.75, 16.704], [9.246, 3.745, 16.39]]}, "structure_after_r2SCAN": {"cell_angstrom": [10.5, 10.5, 29.0], "elements": "O O O Si O O Si O O Si Si Si O O Si Si O Si O Si O Si Si Si O O Si O Si O O O Si Si O O Si O O Si O O Si O O O O O O O O O O Si O Si Si O O Si O O O O O O O O Si O O O O O O O Hf Hf Hf Hf Hf Hf O Hf O Hf O O O O Hf O Hf O O O Hf O O Hf O O O O O O Hf Hf O O O O Hf Hf O O O O O O O O O O Hf O O O O O Hf Hf Hf Hf O Hf O Hf O O O O O Hf O O O O O O O Ce O O Ce O Sr O O Sr Ce Sr Ce Sr", "tags": "10010000100000111011110111110010001010000100001011110011000110000111010121122221211111121222112222112211111121212121211121222121221122221212122111111111111111111111", "positions_angstrom": [[8.4, 0.654, 13.47], [1.394, 6.51, 7.36], [8.62, 4.161, 5.103], [0.723, 5.657, 10.297], [8.257, 10.079, 8.642], [5.277, 7.773, 5.574], [3.845, 8.242, 6.142], [9.301, 0.424, 6.541], [4.93, 8.358, 10.066], [4.896, 7.31, 8.853], [1.675, 0.043, 8.728], [8.517, 4.153, 8.231], [9.757, 8.275, 7.274], [2.667, 0.768, 7.691], [7.656, 10.304, 10.085], [7.201, 2.414, 10.898], [5.919, 2.455, 11.863], [6.628, 7.547, 6.428], [4.36, 5.997, 9.678], [1.266, 10.058, 11.788], [4.099, 2.201, 9.867], [4.604, 6.872, 13.953], [4.367, 3.67, 6.145], [5.751, 9.316, 11.013], [6.955, 4.549, 14.478], [7.499, 5.807, 12.128], [8.526, 5.05, 11.169], [10.051, 5.526, 11.512], [2.022, 5.938, 5.978], [6.277, 7.185, 7.995], [4.292, 6.61, 12.352], [3.202, 4.806, 6.011], [3.911, 0.792, 6.681], [8.727, 9.536, 7.192], [6.589, 2.701, 9.399], [3.847, 7.892, 7.746], [7.409, 5.933, 13.802], [3.892, 2.138, 5.723], [4.679, 3.568, 7.735], [0.535, 7.675, 8.081], [0.061, 2.708, 6.272], [8.366, 3.438, 11.434], [7.195, 4.681, 5.773], [7.486, 8.92, 6.361], [1.434, 8.998, 8.324], [0.747, 5.16, 5.261], [4.367, 5.488, 14.782], [3.81, 9.864, 5.9], [0.17, 6.958, 9.474], [6.041, 0.141, 10.078], [5.373, 9.544, 12.514], [2.473, 9.386, 12.606], [7.202, 4.192, 7.311], [10.064, 4.243, 5.922], [4.282, 0.579, 17.192], [3.677, 5.709, 11.165], [5.148, 2.332, 8.663], [7.341, 6.294, 5.712], [0.371, 0.977, 8.527], [4.31, 2.584, 11.442], [1.844, 0.163, 10.32], [2.702, 7.331, 5.388], [9.688, 4.899, 7.374], [8.979, 2.593, 8.347], [5.714, 4.137, 5.295], [0.85, 4.251, 9.622], [7.25, 9.243, 17.209], [8.276, 5.06, 9.558], [9.943, 1.676, 7.396], [2.077, 6.102, 11.131], [5.21, 1.019, 7.677], [0.025, 9.069, 11.717], [9.007, 1.057, 23.605], [4.941, 2.246, 19.454], [3.493, 1.532, 12.282], [0.258, 3.45, 21.589], [2.01, 4.867, 22.071], [0.257, 2.205, 23.177], [7.263, 7.449, 23.18], [0.307, 5.909, 19.456], [5.51, 4.868, 22.07], [7.262, 9.188, 19.235], [5.202, 9.834, 19.788], [7.307, 5.823, 19.01], [1.903, 4.832, 19.957], [6.21, 0.538, 16.834], [3.35, 8.52, 17.677], [7.269, 8.699, 21.598], [1.153, 7.547, 15.745], [0.259, 5.978, 21.79], [9.01, 10.114, 22.083], [0.261, 8.699, 21.597], [6.84, 2.582, 19.679], [5.961, 7.435, 19.299], [9.013, 8.746, 23.56], [2.009, 8.748, 23.553], [7.259, 2.202, 23.175], [2.007, 3.5, 23.546], [1.261, 7.642, 19.366], [3.492, 0.782, 19.028], [9.008, 3.498, 23.551], [3.758, 0.729, 21.786], [9.057, 10.005, 19.967], [6.623, 2.368, 16.182], [4.176, 4.021, 17.136], [8.616, 7.528, 18.962], [3.761, 4.066, 19.236], [-0.235, 0.573, 14.322], [3.761, 5.982, 21.782], [5.963, 10.296, 14.925], [5.506, 3.499, 23.541], [9.003, 5.159, 20.016], [2.007, 10.116, 22.079], [1.815, 9.261, 16.604], [2.014, 6.305, 23.599], [1.736, 4.642, 15.638], [7.261, 0.726, 21.791], [1.787, 10.565, 15.079], [-0.03, 5.74, 17.537], [7.593, 6.051, 17.038], [2.008, 1.059, 23.602], [3.65, 6.098, 18.646], [0.256, 0.727, 21.792], [3.756, 3.455, 21.587], [5.508, 10.116, 22.079], [5.688, 4.682, 19.952], [5.51, 6.305, 23.598], [3.767, 8.034, 14.654], [7.264, 3.45, 21.589], [7.261, 5.978, 21.787], [5.224, 3.637, 15.478], [3.986, 7.924, 19.453], [3.757, 2.205, 23.171], [3.762, 7.452, 23.177], [9.009, 6.304, 23.603], [9.01, 4.865, 22.075], [-0.07, 9.069, 17.456], [0.26, 7.45, 23.181], [7.14, 0.857, 18.684], [5.512, 8.747, 23.551], [2.28, 9.981, 20.084], [3.76, 8.704, 21.595], [5.506, 1.059, 23.599], [0.427, 9.467, 19.368], [8.787, 6.591, 14.328], [2.557, 2.508, 18.803], [1.595, 0.239, 17.961], [7.435, 8.991, 11.057], [3.87, 4.149, 11.558], [8.257, 1.138, 10.757], [-0.293, 2.049, 15.494], [7.524, 9.377, 13.803], [4.101, 2.219, 14.791], [9.462, 9.252, 14.83], [9.176, 7.463, 16.687], [7.56, 3.782, 18.398], [0.598, 7.361, 13.346], [6.26, 7.131, 13.969], [0.737, 0.936, 12.561], [0.162, 2.321, 10.718], [3.834, 0.102, 13.909], [2.041, 2.335, 16.398], [2.706, 6.04, 16.49], [8.716, 3.807, 16.267]]}, "run_times": ["melt and quench of 2 cells with the learned potential PET-MAD, 64 runs (164 atoms): 2,319 to 6,924 s each on 4 vCPUs (AMD EPYC, Intel Xeon).", "r²SCAN relaxation, 128 runs (164 atoms): 512 to 8,379 s each on 16 vCPUs (AMD EPYC, Intel Xeon).", "HSE06 single point, 4 runs (164 atoms): 915 to 1,430 s each on 16 vCPUs (Intel Xeon)."]}